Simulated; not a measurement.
{"formula": "KScBr4", "space_group": "C2/c", "property": "band gap", "method": {"name": "HSE06, without phonons or spin–orbit coupling, but for the values that name the coupling", "program": "dft"}, "notes": ["Coordinates of k are in the reciprocal axes of the conventional cell."], "caution": "The crystal's structure or ground state is in some doubt; see the notes after the results.", "values": {"band_gap_eV": 4.14, "gap_type": "direct", "valence_top_at": "zone-boundary point k = (0, 1, 0)", "conduction_bottom_at": "zone-boundary point k = (0, 1, 0)", "least_direct_gap_eV": 4.14, "band_gap_with_spin_orbit_eV": 4.1}, "structure": {"cell": {"a": 9.46, "b": 14.758, "c": 6.683, "beta": 123.28}, "sites": [["K", "4e", 0, 0.137, 0.25], ["Sc", "4e", 0, 0.5821, 0.25], ["Br", "8f", 0.1583, 0.2962, 0.6817], ["Br", "8f", 0.2054, 0.4536, 0.2177]], "relaxed_in": "r²SCAN+rVV10", "starting_structure": "a calculated one from the Alexandria database"}, "ground_state": {"method": "r²SCAN+rVV10", "program": "dft", "energy_above_hull_meV_per_atom": 43, "band_gap_eV": 3.19, "magnetic_order": "none"}, "notes_on_the_results": {"notes": ["The gap with spin–orbit coupling is HSE06's, less the 0.04 eV that the coupling takes from the gap in r²SCAN on this structure.", "The remaining notes are on the crystal's structure and ground state.", "The crystal's relaxation moved far from the starting structure."], "on_the_method": {"known_error": "In our tests on ten ionic halides to which it gave 4 to 6 eV, HSE06 was 1.1 to 2.6 eV narrower than the measured band gap."}}, "run_times": {"this_property": ["HSE06 single point with band energies (12 atoms, 16 k-points, bands at 5 k-points): 21 s on 16 vCPUs (Intel Xeon).", "r²SCAN single point, 2 runs (12 atoms): 15 s (36 k-points) and 23 s (105 k-points) on 4 vCPUs (Intel Xeon).", "r²SCAN single point with band energies, 3 runs (12 atoms, 36 k-points): from 9 s (bands at 37 k-points) to 15 s (bands at 80 k-points) on 16 vCPUs (Intel Xeon), summing to 35 s.", "r²SCAN+SOC single point with band energies (12 atoms, 36 k-points, with a search for the band edges over many further k-points): 16 s on 16 vCPUs (Intel Xeon).", "Together these used 22 vCPU-minutes.", "Of these, the runs added for a study of the band edges with spin–orbit coupling (methods run: r²SCAN, r²SCAN+SOC) used 16 vCPU-minutes.", "A calculation may also rest on runs that weren't added for it."]}}